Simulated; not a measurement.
{"formula": "NbS2", "space_group": "P-6m2", "property": "band gap", "method": {"name": "HSE06, without phonons or spin–orbit coupling", "program": "dft", "known_error": "In our tests HSE06 left no gap in two magnets that are measured to have one of about 1 eV or more."}, "notes": ["The calculation keeps the crystal's symmetry, so it could miss a gap that needs orbitals or charges to order, or atoms to pair.", "Spin–orbit coupling, which is left out, can open a gap in a partly filled 4d or 5d shell.", "An atomic sphere holds only a third to three quarters of a 4d or 5d ion's spin.", "The remaining notes are on the crystal's structure and ground state.", "r²SCAN+rVV10 can give a metal moments that are too large, or that the real one lacks, and can choose the wrong order."], "caution": "The crystal's structure or ground state is in some doubt; see the notes after the results.", "values": {"band_gap_eV": 0.0, "sizes_of_the_largest_moments_within_atomic_spheres_μB": {"Nb": 0.54}}, "measured": ["Measured on NbS2 (phase not stated): band gap 0 eV (a metal, no gap).", "Measured on NbS2 (2H, P63/mmc): band gap 0 eV (a metal, no gap)."], "structure": {"cell": {"a": 3.344, "c": 24.343}, "sites": [["Nb", "1a", 0, 0, 0], ["Nb", "1d", "1/3", "2/3", 0.5], ["Nb", "2g", 0, 0, 0.2484], ["S", "2g", 0, 0, 0.4359], ["S", "2h", "1/3", "2/3", 0.064], ["S", "2i", "2/3", "1/3", 0.1845], ["S", "2i", "2/3", "1/3", 0.3126]], "relaxed_in": "r²SCAN+rVV10", "starting_structure": "a guess, made by putting other elements into another crystal's structure, and relaxing or resizing it with learned potentials"}, "ground_state": {"method": "r²SCAN+rVV10", "program": "dft", "energy_above_hull_meV_per_atom": 0, "band_gap_eV": 0.0, "magnetic_order": "ferromagnetic", "kind_of_order_is_decided_in_this_method": false}, "notes_on_the_results": {"notes": ["It isn't counted as a half-metal in HSE06: the minority spin has a gap of 0.70 eV, but the Fermi level lies at or beyond its upper edge.", "The remaining notes are on the crystal's structure and ground state.", "The magnetic order is undecided, since the lowest states are too close to rank with confidence."]}, "run_times": {"this_property": ["HSE06 single point with band energies (12 atoms, 128 k-points, bands at 4 k-points, spin-polarised): 98 s on 16 vCPUs (AMD EPYC).", "HSE06 single point with band energies (12 atoms, 128 k-points, bands at 4 k-points, spin-polarised): 69 s on 32 vCPUs (AMD EPYC).", "PBEsol+U single point, 4 runs (12 atoms, 25 k-points, spin-polarised): 4 to 17 s each on 4 vCPUs (AMD EPYC), summing to 35 s.", "PBEsol+U search for the lowest filling of the orbitals (12 atoms, 25 k-points, spin-polarised, light settings): 92 s on 4 vCPUs (AMD EPYC).", "Together these used 71 vCPU-minutes."]}}